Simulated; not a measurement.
{"formula": "K2PoCl8", "space_group": "C2/m", "property": "refractive index and optical absorption", "method": {"name": "r²SCAN with spin–orbit coupling, by independent particles, with the shift that would give HSE06's gap without the coupling, and without excitons, local fields or phonons", "program": "dft", "known_error": "In our tests it missed 15 measured gaps of compounds of Tl, Pb or Bi by 0.4 eV on average, mostly too low, and eight refractive indices were 4% too high."}, "notes": ["Each transition is smeared by 0.1 eV, which limits how well an onset is placed.", "Local fields, which are strong in a molecule or a molecular ion, would lower the index most along its bonds, and can halve the birefringence.", "The remaining notes are on the crystal's structure and ground state.", "Nearly all the compounds of Po from which the hull is built are copies of like elements' compounds, so a missing competing phase is likelier than usual.", "Without spin–orbit coupling, the gap in r²SCAN+rVV10 of a compound of Pb, Bi or Po can be far wider than the real one, as it is in PbTe and Bi₂Te₃.", "With spin–orbit coupling a gap in r²SCAN+rVV10 is usually too narrow, so it needn't be nearer the real one than the gap without."], "values": {"refractive_index_at_long_wavelengths": 1.85, "electronic_permittivity": 3.42, "refractive_index_at_589_nm": 1.94, "refractive_index_at_589_nm_by_polarisation": {"along b": 1.83, "at 24° from a": 1.84, "at 49° from c": 2.12}, "birefringence_at_long_wavelengths": 0.248, "birefringence_at_589_nm": 0.292, "abbe_number": 12, "onset_of_direct_absorption_at_1_per_μm_eV": 3.54, "onset_above_band_gap_eV": 0.03, "onset_of_direct_absorption_at_10_per_μm_eV": 3.54, "direct_absorption_at_589_nm_per_μm": 0, "efficiency_of_an_ideal_solar_cell_0.5_μm_thick_by_direct_absorption_percent": 1.1}, "structure": {"cell": {"a": 11.398, "b": 9.023, "c": 7.794, "beta": 115.71}, "sites": [["K", "4i", 0.2623, 0, 0.6219], ["Po", "2a", 0, 0, 0], ["Cl", "4i", 0.2245, 0, 0.9861], ["Cl", "4i", 0.4224, 0, 0.3671], ["Cl", "8j", 0.085, 0.1983, 0.2711]], "relaxed_in": "r²SCAN+rVV10", "starting_structure": "a guess, made by putting other elements into another crystal's structure, with its cell estimated from like compounds, by learned potentials and a fit to DFT's volumes"}, "ground_state": {"method": "r²SCAN+rVV10", "program": "dft", "energy_above_hull_meV_per_atom": 52, "magnetic_order": "none"}, "notes_on_the_results": {"notes": ["Every transition is moved up by 0.86 eV, which without the coupling would make the least direct gap 4.11 eV, as in HSE06. The coupling narrows r²SCAN's least direct gap by 0.57 eV, to 2.68 eV, which the shift makes 3.54 eV. It narrows r²SCAN's band gap by 0.60 eV, and the same change turns the 4.10 eV in HSE06 into 3.51 eV.", "All polarisations reach 1 per μm together, at 3.54 eV.", "Up to 11 eV, the mean ε₂, smoothed by 0.1 eV, has 5 peaks, of which the lowest in energy and the most prominent are 2.9 at 3.7 eV, 6.2 at 5.1 eV, 3.1 at 5.8 eV and 5.0 at 7.3 eV.", "Without the coupling, by the same functional and shift, absorption would reach 1 per μm at 4.11 eV, which is 0.01 eV above its band gap of 4.10 eV; the spread between polarisations would be 0.77 eV; the index at 589 nm would be 1.88; the Abbe number would be 17.7; a film's efficiency would be 0.0%.", "HSE06's own gap with the coupling is 3.18 eV, where this spectrum takes 3.51."]}, "run_times": {"this_property": ["r²SCAN single point, 2 runs (11 atoms): 17 s (36 k-points) and 34 s (100 k-points) on 4 vCPUs (Intel Xeon).", "r²SCAN single point with band energies, 2 runs (11 atoms, 36 k-points): 10 s (bands at 64 k-points) and 10 s (bands at 46 k-points) on 16 vCPUs (Intel Xeon).", "r²SCAN single point with band energies (11 atoms, 36 k-points, bands at 15 k-points): 24 s on 4 vCPUs (Intel Xeon).", "HSE06 single point with band energies (11 atoms, 18 k-points, bands at 7 k-points): 31 s on 16 vCPUs (Intel Xeon).", "r²SCAN+SOC single point with band energies (11 atoms, 36 k-points, with a search for the band edges over many further k-points): 7.8 min on 16 vCPUs (Intel Xeon).", "r²SCAN+SOC single point with independent-particle optics (11 atoms, 36 k-points, 972-point k-mesh for the optics, 126 empty bands): 35 min on 16 vCPUs (Intel Xeon).", "r²SCAN single point with independent-particle optics (11 atoms, 36 k-points, 972-point k-mesh for the optics, 63 empty bands): 3.1 min on 16 vCPUs (Intel Xeon).", "r²SCAN single point with independent-particle optics (11 atoms, 48 k-points, 63 empty bands, k·p interpolation between the k-points): 11 min on 4 vCPUs (Intel Xeon).", "Together these used 13 vCPU-hours."]}}